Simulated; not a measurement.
{"formula": "C12H12Cl4N2O4", "space_group": "C2/c", "property": "relaxed structure and formation energy", "method": {"name": "r²SCAN+rVV10", "program": "dft", "known_error": "On molecular and organic crystals with hydrogen in our tests, none with a Hubbard U, it put 14 formation energies 0.1 eV per atom below their measured enthalpies, and made volumes 5% too small, on average. Its competing phases and elements may have used any of our builds. Put on one zero, their energies agreed within 0.13 meV per atom in nine of ten, but about one magnetic run in fifty ended in another state."}, "notes": ["The hull is built from a list of measured and predicted phases of these elements, in the same method. Most of those were relaxed by a learned potential and then loosely by DFT, which in a few left the potential's cell as it was.", "The formation energy leaves out zero-point energy, which matters with so much hydrogen.", "The cohesive energy is relative to free atoms, and not to free molecules.", "An organic compound can lie far above the hull and still keep, since its bonds change only over high barriers.", "The groups are judged by their atoms' distances, and leave out bonds to metals.", "A label such as C1 counts that element's sites, in the structure's order.", "The formation energy is relative to graphite, H₂ molecules, O₂ molecules, N₂ molecules and Cl₂ molecules.", "Our list of phases has no other structure of this formula, so none was compared.", "In a crystal of molecules, the gap in r²SCAN+rVV10 was typically 35 to 45% narrower than by G₀W₀ in our tests."], "values": {"formation_energy_eV_per_atom": -0.31, "energy_above_hull_meV_per_atom": 303, "cohesive_energy_eV_per_atom": 4.63, "band_gap_eV": 4.03, "gap_is_direct": false, "least_direct_gap_eV": 4.06, "density_g_per_cm3": 1.81, "volume_Å3_per_atom": 10.52, "magnetic_order": "none", "covalent_groups_of_non_metals_per_formula_unit": {"C12H12Cl4N2O4": 1}, "dimensions_of_bonding": 0, "is_polar": false, "nearest_neighbours_Å": {"C–H": 1.09, "C–O": 1.22, "C–C": 1.34, "C–N": 1.35, "C–Cl": 1.73}, "neighbours": {"C1": "2 C at 1.34 and 1.46 Å (125° apart) and 1 Cl at 1.74 Å", "C2": "2 C at 1.34 and 1.50 Å (127° apart) and 1 Cl at 1.73 Å", "C3 and C5": "2 H at 1.09 Å (109 to 110° apart), 1 N at 1.44 to 1.45 Å and 1 C at 1.50 to 1.54 Å (N–C–C 102 to 111°)", "C4": "2 O at 1.22 and 1.36 Å and 1 N at 1.35 Å", "C6": "2 H at 1.09 Å (111° apart), 1 O at 1.45 Å and 1 C at 1.54 Å (O–C–C 106°)", "H1, H2, H3, H4, H5 and H6": "1 C at 1.09 Å", "O1": "1 C at 1.22 Å", "O2": "2 C at 1.36 and 1.45 Å (110° apart)", "N": "3 C (1 at 1.35, 1 at 1.44 and 1 at 1.45 Å)", "Cl1 and Cl2": "1 C at 1.73 to 1.74 Å"}, "lowest_mixture_of_other_formulas": [{"formula": "C", "share_of_atoms": 0.309}, {"formula": "NH4Cl", "space_group": "P-43m", "share_of_atoms": 0.294, "formation_energy_eV_per_atom": -0.706, "structure_is_from": "the Materials Project"}, {"formula": "(H3O)Cl", "space_group": "R3m", "share_of_atoms": 0.147, "formation_energy_eV_per_atom": -0.969, "structure_is_from": "the Materials Project"}, {"formula": "CO2", "space_group": "Pa-3", "share_of_atoms": 0.132, "formation_energy_eV_per_atom": -1.384, "structure_is_from": "the Materials Project"}, {"formula": "NH4(HCl)3Cl", "space_group": "R3c", "share_of_atoms": 0.118, "formation_energy_eV_per_atom": -0.674, "structure_is_by_analogy": true}], "energy_above_that_mixture_meV_per_atom": 303}, "structure": {"cell": {"a": 22.035, "b": 5.672, "c": 12.281, "beta": 111.19}, "sites": [["C", "8f", 0.0319, 0.057, 0.244], ["C", "8f", 0.0479, 0.0765, 0.6688], ["C", "8f", 0.1127, 0.0851, 0.6552], ["C", "8f", 0.1759, 0.4513, 0.6768], ["C", "8f", 0.1835, 0.2591, 0.8493], ["C", "8f", 0.2293, 0.4728, 0.8757], ["H", "8f", 0.1058, 0.1167, 0.5639], ["H", "8f", 0.138, 0.0829, 0.1828], ["H", "8f", 0.148, 0.2711, 0.8923], ["H", "8f", 0.2105, 0.0935, 0.8737], ["H", "8f", 0.218, 0.3977, 0.4309], ["H", "8f", 0.2197, 0.0793, 0.0865], ["O", "8f", 0.1626, 0.5004, 0.5743], ["O", "8f", 0.2189, 0.419, 0.2636], ["N", "8f", 0.1524, 0.2738, 0.7234], ["Cl", "8f", 0.0095, 0.2715, 0.9178], ["Cl", "8f", 0.0875, 0.2504, 0.3379]], "relaxed_in": "r²SCAN+rVV10", "before_relaxation": {"source": "a measured one from the Crystallography Open Database", "space_group": "C2/c", "cell": {"a": 22.379, "b": 5.874, "c": 12.425, "beta": 111.06}, "sites": [["C", "8f", 0.0315, 0.0363, 0.2445], ["C", "8f", 0.0486, 0.0912, 0.6738], ["C", "8f", 0.1126, 0.0942, 0.66], ["C", "8f", 0.1753, 0.4414, 0.6763], ["C", "8f", 0.1817, 0.2746, 0.8487], ["C", "8f", 0.2264, 0.477, 0.8708], ["H", "8f", 0.1064, 0.1106, 0.579], ["H", "8f", 0.1343, 0.0492, 0.1868], ["H", "8f", 0.1503, 0.2941, 0.8852], ["H", "8f", 0.2051, 0.1342, 0.8756], ["H", "8f", 0.2161, 0.4118, 0.4191], ["H", "8f", 0.2295, 0.0709, 0.0912], ["O", "8f", 0.163, 0.4806, 0.5759], ["O", "8f", 0.2172, 0.4286, 0.2597], ["N", "8f", 0.1519, 0.2783, 0.7242], ["Cl", "8f", 0.0067, 0.2808, 0.9124], ["Cl", "8f", 0.0848, 0.2291, 0.3357]]}}, "measured": ["Measured at 297 K: a = 22.379 Å, b = 5.874 Å, c = 12.425 Å and β = 111.06° (Piron et al., Journal of Organic Chemistry, 2009; COD 4025076). The relaxed volume is 6.1% smaller. In the measured cell, the relaxed fractional coordinates put every atom but H within 0.14 Å of its measured place, and every H within 0.28 Å. A measured place of H is often rough, above all where it was found with X-rays, which hardly see H and put it too near the atom that it is bonded to."], "notes_on_the_results": {"notes": ["DFT reaches this structure both by itself and after a learned potential has taken the relaxation's first steps. No distortion of lower symmetry was looked for, except any that an order of spins or orbitals brings, so the crystal may be unstable against one.", "Its volume ends 6% smaller than in the measured structure from which it began. The calculation leaves out thermal and zero-point expansion.", "The strongest bonds, judged by their lengths, form separate C₁₂H₁₂O₄N₂Cl₄ groups, and the shortest contact between those is H–H at 2.44 Å. Between atoms other than H it is O–N at 2.99 Å.", "No moments survive from a start with parallel spins.", "The band gap is indirect, from Γ to a point near k = (0.06, 0, 0.36). At their nearest, the two edges' k-points lie 0.20 Å⁻¹ apart. The least direct gap lies at a point near k = (0.04, 0, 0.21). Here k is in the reciprocal axes of the conventional cell."]}, "run_times": {"relaxation_and_ground_state": ["The learned potential PET-MAD, first guess at the structure, which DFT may not use (68 atoms): 17 s on 4 vCPUs (Intel Xeon).", "r²SCAN+rVV10 single point, 2 runs (68 atoms, 16 k-points, spin-polarised): 11 s each on 16 vCPUs (AMD EPYC).", "r²SCAN+rVV10 relaxation, 4 runs (68 atoms): from 14 s (10 k-points, 8 steps) to 28 s (60 k-points, 2 steps) on 16 vCPUs, summing to 91 s.", "r²SCAN+rVV10 single point with band energies, 3 runs (68 atoms, 16 k-points): from 13 s (bands at 50 k-points) to 31 s (bands at 57 k-points) on 16 vCPUs, summing to 73 s.", "Together these used 51 vCPU-minutes."]}}